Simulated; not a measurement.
{"formula": "BaAmO3", "space_group": "C2/c", "property": "refractive index and optical absorption", "method": {"name": "r²SCAN by independent particles, moved to HSE06's gap, without excitons, local fields, phonons or spin–orbit coupling", "program": "dft", "known_error": "We have no test on magnets, and in our tests on 54 other crystals with direct gaps over 1.2 eV, it missed the refractive index measured below the gap by 3% on average."}, "notes": ["Spin–orbit coupling, which is left out, splits a partly filled f shell, and may change the gap and this spectrum markedly.", "The onsets share the error of HSE06's gap. We have no test on such magnets, and in our tests on four magnetic dioxides of actinides HSE06 missed the measured gap by 0.3 eV on average.", "The remaining notes are on the crystal's structure and ground state.", "Nearly all the compounds of Am from which the hull is built are copies of like elements' compounds, so a missing competing phase is likelier than usual.", "A partly filled 5f shell has several states in r²SCAN, and a calculation can end in one that is up to 0.1 eV per atom above the lowest, with another gap and another ranking of the magnetic orders. An order of the 5f electrons can distort a crystal far more here than it really does: in our tests it strained a cubic one by 3.5%. In our tests against measurement, r²SCAN bound trivalent americium too weakly, by about 0.8 eV for each Am atom, and tetravalent by 0.4. So it can make americium divalent where it really isn't.", "r²SCAN puts the filled 5f levels of americium too high and the empty ones too low, so the real gap may be much wider than r²SCAN's, as it was by 1.5 to 2 eV in our tests of three dioxides.", "r²SCAN can choose the wrong magnetic order, or give one to a crystal that really has none."], "caution": "Some of these results are doubtful; see the notes after them.", "structure": {"cell": {"a": 10.604, "b": 6.238, "c": 6.153, "beta": 124.82}, "sites": [["Ba", "4e", 0, 0.2446, 0.25], ["Am", "4c", 0.25, 0.25, 0], ["O", "4e", 0, 0.8025, 0.25], ["O", "8f", 0.2274, 0.4524, 0.6927]], "relaxed_in": "r²SCAN", "starting_structure": "a guess, made by putting other elements into another crystal's structure, with its cell estimated from like compounds, by learned potentials and a fit to DFT's volumes"}, "values": {"refractive_index_at_long_wavelengths": 2.34, "electronic_permittivity": 5.47, "refractive_index_at_589_nm": 2.63, "refractive_index_at_589_nm_by_polarisation": {"nearly perpendicular to the bc plane": 2.16, "along b": 2.76, "at 3° from c": 2.91}, "birefringence_at_long_wavelengths": 0.392, "birefringence_at_589_nm": 0.756, "abbe_number": null, "onset_of_direct_absorption_at_1_per_μm_eV": 2.73, "onset_above_band_gap_eV": 0.23, "onset_of_direct_absorption_at_10_per_μm_eV": 2.76, "direct_absorption_at_589_nm_per_μm": 0, "efficiency_of_an_ideal_solar_cell_0.5_μm_thick_by_direct_absorption_percent": 7.6}, "ground_state": {"method": "r²SCAN", "program": "dft", "energy_above_hull_meV_per_atom": 0, "magnetic_order": "antiferromagnetic"}, "notes_on_the_results": {"notes": ["Every transition is moved up by 1.82 eV, which makes the least direct gap 2.68 eV, as in HSE06. The band gap in HSE06 is 2.50 eV, and without phonons nothing is absorbed between the two.", "The transition across r²SCAN's least direct gap is forbidden or nearly so: its Kane energy 2|p|²/m is under 0.01 eV. No transition at that point up to 3.0 eV higher has a mean Kane energy of 1 eV. But absorption is strong just above that gap, so the transition across the least direct gap doesn't describe the edge.", "The polarisations' onsets lie close together: their spread, from where one reaches 1 per μm to where all do, is 0.04 eV.", "Up to 10 eV, the mean ε₂, smoothed by 0.1 eV, has peaks of 10 at 3.0 eV and 3.9 at 7.7 eV.", "The mean index rises by 0.5094 from 656 to 486 nm, for an Abbe number of 3.2, which doesn't count, since the crystal absorbs at or near those wavelengths.", "Sunlight (AM1.5G) offers 6.2 mA/cm² above the band gap of 2.50 eV, of which a film 500 nm thick on a mirror, with no reflection at its front, absorbs 3.8 by direct transitions. With only the radiative loss of a perfect absorber with that gap, a film's efficiency would be 7.6%. That is as uncertain as the absorption near the edge.", "The shift exceeds the gap that it corrects, so the strength of the absorption near the edge is uncertain. Where that absorption is strong, the index is uncertain too, even at long wavelengths. In a magnet one shift for all transitions is crude, and those within an ion's own shell, which colour many such crystals, are missing. With Am, spin–orbit coupling could lower the edge by anything from almost nothing to about 1.2 eV, and no value from this spectrum is corrected for that. If p, d or f levels of Am form a band edge, spin–orbit coupling mixes them, which can brighten a weak or forbidden transition, though not one that parity forbids. r²SCAN misplaces the f levels of Am, so the transitions from or to them are unreliable.", "The remaining notes are on the crystal's structure and ground state.", "The crystal's relaxation began in space group R-3c with 10 atoms in the primitive cell, and didn't keep that symmetry.", "The ground state's moments on americium are the spins alone, without the orbital moments that spin–orbit coupling brings. The real moments on americium, and their order, may be quite different, or they may vanish."]}, "run_times": {"this_property": ["HSE06 single point with band energies, 2 runs (20 atoms, 24 k-points, bands at 6 k-points, spin-polarised): 4.5 to 16 min each on 16 vCPUs.", "PBEsol+U single point, 2 runs (20 atoms, 8 k-points, spin-polarised): 29 to 37 s each on 4 vCPUs (Intel Xeon).", "PBEsol+U search for the lowest filling of the orbitals (20 atoms, 8 k-points, spin-polarised, light settings): 3.0 min on 4 vCPUs (Intel Xeon).", "r²SCAN single point with independent-particle optics, 2 runs (20 atoms, 120 k-points, spin-polarised): 99 s (1 k-point for the optics, 95 empty bands) and 35 min (136 empty bands, k·p interpolation between the k-points) on 16 vCPUs (Intel Xeon).", "Together these used 16 vCPU-hours."]}}